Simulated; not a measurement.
{"formula": "InTa7O19", "space_group": "P-6c2", "property": "band gap", "method": {"name": "HSE06, without phonons or spin–orbit coupling, but for the values that name the coupling", "program": "dft", "known_error": "In our tests on 25 oxides of early transition metals to which it gave 2 to 4 eV, HSE06 missed the measured gap, mostly an edge of absorption, by 0.4 eV on average, and was usually too wide."}, "notes": ["The change that spin–orbit coupling makes to the gap is from HSE06 made self-consistent with it."], "structure": {"cell": {"a": 6.19, "c": 20.011}, "sites": [["In", "2a", 0, 0, 0], ["Ta", "2c", "1/3", "2/3", 0], ["Ta", "12l", 0.0268, 0.3324, 0.1558], ["O", "4g", 0, 0, 0.1369], ["O", "4h", "1/3", "2/3", 0.1622], ["O", "6k", 0.0493, 0.301, 0.25], ["O", "12l", 0.0987, 0.3678, 0.0553], ["O", "12l", 0.4213, 0.0876, 0.6529]], "relaxed_in": "r²SCAN", "starting_structure": "a calculated one from the Materials Project"}, "values": {"band_gap_eV": 3.65, "gap_type": "direct", "valence_top_at": "Γ", "conduction_bottom_at": "Γ", "least_direct_gap_eV": 3.65, "band_gap_with_spin_orbit_eV": 3.57, "least_direct_gap_with_spin_orbit_eV": 3.57}, "ground_state": {"method": "r²SCAN", "program": "dft", "energy_above_hull_meV_per_atom": 32, "band_gap_eV": 2.66, "band_gap_with_spin_orbit_eV": 2.59, "magnetic_order": "none"}, "run_times": {"this_property": ["HSE06 single point with band energies (54 atoms, 32 k-points, bands at 3 k-points): 90 s on 32 vCPUs (AMD EPYC).", "HSE06 single point (54 atoms, 9 k-points): 44 s on 16 vCPUs (Intel Xeon).", "HSE06+SOC single point (54 atoms, 9 k-points): 2.6 min on 32 vCPUs (AMD EPYC).", "Together these used 2.4 vCPU-hours."]}}